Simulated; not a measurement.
{"formula": "BaCa2Se3", "space_group": "P-3m1", "property": "Bader charges", "method": {"name": "r²SCAN+rVV10, with Bader's analysis of the density", "program": "our DFT code", "known_error": "In our tests on over 100 crystals, our DFT code's and VASP's mean charges of an element differed by 0.01 e in the median, and by about 0.3 e at most, in perchlorates, where our DFT code's match a calculation with all the electrons."}, "notes": ["Sites are numbered by element in the order of the structure's list, and are given only where an element's atoms differ by 0.05 e or more.", "A Bader charge is not an oxidation state: in a salt it's usually smaller, and in an alloy it also counts how the atoms share the space.", "Our own script averages the atoms' charges, and gives any maximum of the density on a bond between two like atoms of a non-metal or metalloid to those atoms.", "The remaining notes are on the crystal's structure and ground state.", "The gap in r²SCAN+rVV10 is typically 20 to 30% too narrow, by our tests."], "structure": {"cell": {"a": 4.334, "c": 10.692}, "sites": [["Ba", "1a", 0, 0, 0], ["Ca", "2d", "1/3", "2/3", 0.3449], ["Se", "1b", 0, 0, 0.5], ["Se", "2d", "1/3", "2/3", 0.8091]], "relaxed_in": "r²SCAN+rVV10", "starting_structure": "a calculated one from the Open Quantum Materials Database"}, "values": {"mean_charges_e": {"Ba": 1.4, "Ca": 1.51, "Se": -1.48}, "charges_of_unlike_sites_e": {"Se1": -1.51, "Se2": -1.46}, "mean_basin_volumes_Å3": {"Ba": 27.0, "Ca": 14.2, "Se": 39.5}}, "ground_state": {"method": "r²SCAN+rVV10", "program": "our DFT code", "energy_above_hull_meV_per_atom": 37, "magnetic_order": "none"}, "run_times": {"this_property": ["Our DFT code, r²SCAN+rVV10 single point with Bader charges (6 atoms, 243 k-points): 13 s on 4 vCPUs (AMD EPYC)."]}}